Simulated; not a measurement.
{"formula": "Mn2Pd4GaSn", "space_group": "R-3m", "property": "plasma frequency and Fermi velocity", "method": {"name": "r²SCAN", "program": "The DFT code and BoltzTraP2 26.3.1", "known_error": "In our tests on 28 metals, its plasma frequencies missed the measured ones by 13% in the median and were mostly too high, most of all in the magnets Fe and FeSn, at 1.7 and 2.6 times the measured."}, "notes": ["BoltzTraP2 interpolated the bands from 1248 irreducible k-points. The sums over the Fermi surface are at 300 K, without spin–orbit coupling. The plasma frequency is Drude's, unscreened. All electrons are taken to have one mean free path λ, which isn't calculated. Correlations that make electrons heavier are left out.", "These are the figures of the magnetic order that is given, and can change much with that order.", "The remaining notes are on the crystal's structure and ground state.", "r²SCAN can give a metal moments that are too large, or that the real one lacks, and can choose the wrong order."], "structure": {"cell": {"a": 4.435, "c": 21.824}, "sites": [["Mn", "6c", 0, 0, 0.2503], ["Pd", "6c", 0, 0, 0.1191], ["Pd", "6c", 0, 0, 0.3714], ["Ga", "3a", 0, 0, 0], ["Sn", "3b", 0, 0, 0.5]], "relaxed_in": "r²SCAN", "starting_structure": "a calculated one, made by putting other elements into a structure from the Materials Project or the Crystallography Open Database and relaxing it with the learned potential PET-OMat"}, "values": {"plasma_frequency_eV": 5.78, "rms_fermi_velocity_1e5_m_per_s": 7.54, "resistivity_times_mean_free_path_1e-16_ohm_m2": 11.9, "lowest_plasma_frequency_eV": 5.31, "highest_plasma_frequency_eV": 6.01, "resistivity_times_mean_free_path_along_best_axis_1e-16_ohm_m2": 11.0, "resistivity_times_mean_free_path_along_worst_axis_1e-16_ohm_m2": 14.1, "spin_polarisation_of_current_percent": 42}, "ground_state": {"method": "r²SCAN", "program": "dft", "energy_above_hull_meV_per_atom": 9, "magnetic_order": "ferromagnetic"}, "notes_on_the_results": {"notes": ["The plasma frequency is 6.01 eV in the ab plane and 5.31 along c, with a root mean square of 5.78.", "The resistivity times λ is 11.0 × 10⁻¹⁶ Ω m² in the ab plane and 14.1 along c, with a harmonic mean of 11.9.", "The mean plasma frequency is 4.87 eV for the majority spin and 3.12 eV for the minority spin, which add in squares. In these sums the two spins have 0.17 and 0.18 states per eV and atom, with root-mean-square velocities of 9.17 and 5.63 × 10⁵ m/s. With one relaxation time, the current's spin polarisation is 42%, in favour of the majority spin."]}, "run_times": {"this_property": ["r²SCAN single point with band energies, 9 runs (8 atoms, 864 k-points, spin-polarised): from 16 s (bands at 88 k-points) to 47 s (bands at 169 k-points) on 16 vCPUs (AMD EPYC), summing to 3.8 min.", "BoltzTraP2, band interpolation and Boltzmann transport, 4 runs (8 atoms, 11 bands): from 15 s (88 irreducible k-points) to 32 s (1,248 irreducible k-points) on 4 vCPUs (AMD EPYC), summing to 90 s.", "Together these used 67 vCPU-minutes."]}}